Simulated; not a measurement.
{"series": "Nb adatoms at steps of Au", "what_changes": "the step", "about": "These values are gathered from the members' own records, and the series may have further members that aren't given here. A pair of members is compared in the methods that have both. The methods disagree on it if two put it in opposite orders, each by more than any stated margin, and it's otherwise too close to tell if one is within that margin. Signs are counted likewise. A percentage is null where the mean size is within the margin. Agreement between methods doesn't show that they're right.", "quantities": [{"quantity": "adsorption energy at the step's foot, in eV", "methods_and_checks": ["Plane-wave PAW in the DFT code. Sites and paths were searched on a learned potential that was corrected to each member's first method, and were converged in every semilocal one, while any hybrid's values are single points. The steps lie only four to six rows apart, and wider terraces weren't tried. That, the slab's thinness and its k-mesh can each move a small value by a large part of itself. An adsorption energy is from the clean slab and the free atom, and is negative where the atom binds. Against 26 measured adsorption energies of metal atoms, nearly all on metals, r²SCAN+rVV10's median error is 26% (0.53 eV; always guessing the measured median gives 15%), and it binds too strongly in 21. That misses our mark of 10%."], "members": [{"member": "a close-packed step of Au(100)", "note": "Its own record lists a doubt, and the adatom is only metastable on the surface.", "r²SCAN+rVV10": -4.826, "PBEsol": -5.594, "RPBE": -4.253}, {"member": "an A step (with a square microfacet) of Au(111)", "note": "Its own record lists a doubt, and the adatom is only metastable on the surface.", "r²SCAN+rVV10": -4.906, "PBEsol": -5.649, "RPBE": -4.37}], "agreement": {"margin": 0.02, "all methods": {"on_each_member's_sign": {"agree": 2, "disagree": 0}, "on_each_pair's_order": {"agree": 1, "disagree": 0}}, "PBEsol against r²SCAN+rVV10": {"on_each_member's_sign": {"agree": 2, "disagree": 0}, "on_each_pair's_order": {"agree": 1, "disagree": 0}, "mean_difference": -0.756, "mean_absolute_difference_as_percent_of_the_mean_size": 15.5, "mean_absolute_difference_in_changes_between_members_as_percent_of_their_mean_size": 31.3}, "RPBE against r²SCAN+rVV10": {"on_each_member's_sign": {"agree": 2, "disagree": 0}, "on_each_pair's_order": {"agree": 1, "disagree": 0}, "mean_difference": 0.554, "mean_absolute_difference_as_percent_of_the_mean_size": 11.4, "mean_absolute_difference_in_changes_between_members_as_percent_of_their_mean_size": 46.2}}}]}